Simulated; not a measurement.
{"property": "core-level binding energies and their shifts (XPS)", "surface": "bare Al(111)", "species": "CO (carbon monoxide), adsorbed whole. Its C is bonded to 1 Al of the surface.", "structure_from": "r²SCAN+rVV10 in our DFT code relaxed it, after a search with a learned potential. It's the lowest structure found in which the adsorbate stays whole, and its reactions, which may lead lower, weren't searched for. In that functional it lies at -0.54 eV from the clean slab and the free adsorbate.", "series": ["Core levels after adsorption of light diatomic gases on bare Al(111), changing the molecule", "Core levels after adsorption of CO on the close-packed faces of bare metals, changing the metal"], "slab": "The slab was cut from the bulk crystal, with 4 atomic layers. The lowest 2 are held at the bulk's places. Here its cell has 64 Al, C and O in all, on 1.10 nm², which makes 0.91 of the added species per nm².", "definition": "A binding energy is the energy that takes one electron out of that atom's core shell, with the other electrons relaxed and the nuclei held, as in the main line of an X-ray photoelectron spectrum (XPS). It counts from the Fermi level. For a shift from a gas, the clean face's work function is added. A shift is this line less the other, so that a positive one is a higher binding energy. Its initial-state part is the change in the depth of the shell's Kohn–Sham level without a hole, and its final-state part is the rest, which is negative where the hole is better screened. Satellites, multiplets and vibrations are left out.", "method": "Plane-wave PAW DFT in VASP 6.6.1, in r²SCAN, RPBE and PBEsol, all on that one structure, with a cutoff of 450 eV, real-space projectors, Gaussian smearing of 0.15 eV, a Γ-centred 3×3 mesh, and the Coulomb kernel cut off across the vacuum. The PAW files are Al_GW, C and O. Each energy is the difference of two self-consistent total energies, with and without the hole (ΔSCF). The hole is spherical and has no spin, and the rest of the core is frozen. The runs have no spin. The electron goes to the Fermi level. Our own classical correction, for a charge and its mirror image with the calculated dipole, takes out the repulsion of the hole's periodic images. Charges are Bader's, from critic2, and count the hole's own. They're only a rough guide to a shift, since a hole makes its atom's basin swell, and the border between two atoms of one element moves easily. So a species' gain of Bader electrons overstates what the hole draws from the slab, most of all where its atom is bonded to the surface. A bond here is a distance within about 0.4 Å of the sum of two covalent radii.", "scale": "The calculation gives only differences, so each functional is made to match one measured line of each element, which no shift depends on: C 1s at 290.84 eV in CH4 gas (as given by Wang and Chong, 2025); O 1s at 539.9 eV in H2O gas (as given by Ozaki et al., 2016); Al 2p3/2 at 72.7 eV from the Fermi level in aluminium (as given by Preobrajenski et al., 2021).", "known_errors": "Our lab check was on faces of metals, clean and with atoms or small molecules. r²SCAN missed 19 measured shifts of the substrate's own top atoms by 0.07 eV on average, or 20% of their mean size (RPBE by 0.06 eV and PBEsol by 0.06 eV), and by 0.1 at most, and had the right sign in 15 of the 15 of 0.2 eV or more. It missed 34 binding energies by 0.20 eV on average, or 0.05% (RPBE by 0.26 eV and PBEsol by 0.27 eV), and by 0.7 at most. In a change of those from one species or surface to another it missed by 0.29 eV, or 23% of the changes' mean size. That met our own marks. It had no case like this one, with such a species on this sort of substrate, so these values' errors may be larger. On the molecules by which we chose the PAW files, r²SCAN's shifts differed on average from those of all-electron PySCF, whose whole core relaxes, by 0.05 eV for C (1%; 10 molecules; 0.03 eV in the final-state part alone), 0.03 eV for O (2%; 8 molecules; 0.05 eV in the final-state part alone) and 0.15 eV for Al (6%; 6 molecules; 0.09 eV in the final-state part alone). In tests on Al, Cu or Ru, a line moved by 0.02 eV on average and 0.07 at most with the holes twice as far apart, at the same coverage (6 holes, in PBEsol); by 0.01 eV on average and 0.02 at most with a finer k-mesh (6 holes, in PBEsol); by 0.04 eV on average and 0.14 at most with a cutoff of 600 eV and exact projectors (6 holes, in r²SCAN). At the top of a tall species the holes' distance moved one by 0.11 eV. No thicker slab of a metal was tested. No shift of a surface species from a free molecule was checked against measurements, and such a one also has the error of the face's vacuum level. The lines are for this coverage, and include the field of the species in the other cells. In three PBEsol tests outside metals, a quarter of the coverage moved a line by 0.14 to 0.37 eV, or 14 to 27% of the species' change to the vacuum level. A line also depends on its structure: bonds 0.02 Å shorter moved one molecule's Hf 4f by 0.22 eV.", "substrate": {"about": "Its own lines are of a hole in a supercell of 64 atoms of the bulk crystal, at the slab's calculated lattice. The scales' crystals have lattices of their own, so even a pure metal's line can differ a little from the one that sets its scale.", "binding_energy_eV": {"Al 2p3/2": {"r²SCAN": 72.65, "RPBE": 72.64, "PBEsol": 72.64}}, "clean_face's_work_function_eV": {"r²SCAN": 4.07, "RPBE": 3.97, "PBEsol": 4.1}, "work_function_with_the_species_in_r²SCAN_eV": 4.19}, "lines": [{"line": "C 1s", "atom": "C1", "which_is": "C in CO, bonded to O, and to Al of the surface", "atoms_like_it_with_itself": 1, "bond_lengths_ang": {"O": [1.14], "surface Al": [2.01]}, "height_over_the_clean_face's_outermost_heavy_atom_ang": 2.1, "binding_energy_eV": {"r²SCAN": 285.83, "RPBE": 285.62, "PBEsol": 285.84}, "shifts": [{"from": "free CO's C bonded to O", "eV": {"r²SCAN": -6.44, "RPBE": -6.53, "PBEsol": -6.45}, "initial-state_part_in_r²SCAN_eV": 0.38, "final-state_part_in_r²SCAN_eV": -6.82}], "in_r²SCAN": {"bader_charge_without_and_with_the_hole_e": [0.64, -0.02], "species'_gain_of_bader_electrons_with_the_hole": 1.12, "correction_for_the_hole's_images_already_included_eV": 0.0}}, {"line": "O 1s", "atom": "O2", "which_is": "O in CO, bonded to C", "atoms_like_it_with_itself": 1, "bond_lengths_ang": {"C": [1.14]}, "height_over_the_clean_face's_outermost_heavy_atom_ang": 3.3, "binding_energy_eV": {"r²SCAN": 532.71, "RPBE": 532.6, "PBEsol": 532.67}, "shifts": [{"from": "free CO's O bonded to C", "eV": {"r²SCAN": -5.87, "RPBE": -5.98, "PBEsol": -5.97}, "initial-state_part_in_r²SCAN_eV": -0.23, "final-state_part_in_r²SCAN_eV": -5.64}], "in_r²SCAN": {"bader_charge_without_and_with_the_hole_e": [-1.11, -0.73], "species'_gain_of_bader_electrons_with_the_hole": 1.11, "correction_for_the_hole's_images_already_included_eV": -0.01}}, {"line": "Al 2p3/2", "atom": "Al3", "which_is": "surface Al bonded to 9 Al, and to C of the species", "atoms_like_it_with_itself": 1, "bond_lengths_ang": {"Al": "2.83 to 2.89", "species C": [2.01]}, "height_over_the_clean_face's_outermost_heavy_atom_ang": 0.1, "binding_energy_eV": {"r²SCAN": 72.91, "RPBE": 72.9, "PBEsol": 72.89}, "shifts": [{"from": "the substrate's own line", "eV": {"r²SCAN": 0.26, "RPBE": 0.26, "PBEsol": 0.24}, "initial-state_part_in_r²SCAN_eV": 0.17, "final-state_part_in_r²SCAN_eV": 0.09}], "in_r²SCAN": {"bader_charge_without_and_with_the_hole_e": [0.6, -0.71], "correction_for_the_hole's_images_already_included_eV": 0.0}}], "agreement_of_the_functionals": {"shifts_whose_sign_they_agree_on": 3, "shifts_whose_sign_they_disagree_on": 0, "their_mean_span": "0.07 eV, or 2% of the shifts' mean size"}, "clean_face's_top_atoms'_binding_energies_in_r²SCAN_eV": ["Al bonded to 9 Al, 0.0 Å deep: 72.58", "Al bonded to 12 Al, 2.3 Å deep: 72.63"], "structure": {"about": "In Å, with z along the outward normal. The atoms with lines are numbered, and the rest of the species and the slab's nearest atoms follow.", "cell_ang": [[11.281, 0.0, 0.0], [-5.641, 9.77, 0.0], [0.0, 0.0, 21.0]], "atoms": ["C1 0.00 0.00 0.00", "O2 0.03 -0.01 1.14", "Al3 -0.06 0.03 -2.01", "Al 2.77 0.03 -2.07", "Al 1.35 2.48 -2.11", "Al -2.89 0.04 -2.08", "Al -1.47 -2.42 -2.11", "Al -1.48 2.48 -2.08", "Al 1.36 -2.42 -2.07", "Al 1.35 0.83 -4.40", "Al -1.46 0.84 -4.40", "Al -0.04 -1.59 -4.40"]}, "run_times": ["the ground state of a slab in VASP, in PBEsol and then RPBE and then r²SCAN (66 atoms): 360 s on 16 vCPUs (Intel Xeon).", "a core hole of a slab in VASP, in PBEsol and then RPBE and then r²SCAN, 3 runs (66 atoms): 300 to 692 s each on 16 vCPUs (AMD EPYC, Intel Xeon)."]}